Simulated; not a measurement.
{"formula": "CaYMg2Au4", "space_group": "R-3m", "property": "Bader charges", "method": {"name": "r²SCAN, with Bader's analysis of the density", "program": "our DFT code", "known_error": "In our tests on over 100 crystals, our DFT code's and VASP's mean charges of an element differed by 0.01 e in the median, and by about 0.3 e at most, in perchlorates, where our DFT code's match a calculation with all the electrons."}, "notes": ["A Bader charge is not an oxidation state: in a salt it's usually smaller, and in an alloy it also counts how the atoms share the space.", "Our own script averages the atoms' charges, and gives any maximum of the density on a bond between two like atoms of a non-metal or metalloid to those atoms.", "Electrons between the atoms, as in an electride, count as an atom's unless the density has a maximum there.", "The values leave out spin–orbit coupling."], "structure": {"cell": {"a": 4.893, "c": 23.85}, "sites": [["Ca", "3a", 0, 0, 0], ["Y", "3b", 0, 0, 0.5], ["Mg", "6c", 0, 0, 0.2511], ["Au", "6c", 0, 0, 0.1276], ["Au", "6c", 0, 0, 0.3763]], "relaxed_in": "r²SCAN", "starting_structure": "a calculated one from the Alexandria database"}, "values": {"mean_charges_e": {"Ca": 1.39, "Y": 1.78, "Mg": 1.55, "Au": -1.57}, "mean_basin_volumes_Å3": {"Ca": 12.5, "Y": 14.4, "Mg": 6.8, "Au": 31.1}}, "ground_state": {"method": "r²SCAN", "program": "our DFT code", "energy_above_hull_meV_per_atom": 34, "magnetic_order": "none"}, "run_times": {"this_property": ["Our DFT code, r²SCAN single point with Bader charges (8 atoms, 500 k-points): 14 s on 4 vCPUs (Intel Xeon)."]}}